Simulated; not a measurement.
{"material": "amorphous SiO₂/largely crystalline HfO₂ with an oxide layer of 50% Ce and 50% Ga", "family": "dipole layers between amorphous silica and largely crystalline hafnia", "design": {"dopant": "Ce", "codopant": "Ga", "share": 50}, "added_cations_1e14_per_cm2": {"Ce": 3.63, "Ga": 3.63}, "method": "Learned potentials made this structure. NEP89 quenched the two films, and PET-MAD relaxed them, and then, with every mass set to 25 u, melted the middle of the stack at 5000 K, held it at 3200 K for 4.5 ps, cooled it to 1400 K in 9 ps and then to 100 K, and relaxed it. r²SCAN at 500 eV (PAW, Γ point, dipole correction) then relaxed it for up to 12 steps, towards 0.12 eV/Å. Atoms tagged 0 stayed where the potentials put them, and those tagged 2 moved as one body. The undoped stacks' and crystalline oxides' values were calculated beforehand in the DFT code, with the same PAW files. A threshold shift is the vacuum step of a blank, which is the same stack with a layer of HfO₂, less this stack's.", "check_against_measurements": "This method missed its check: for six elements, differences between mean shifts were 0.32 V off, where 0.25 was allowed and predicting no change gives 0.44. That supports a large change's direction, and not its size. The other quantities are unchecked. No measured shift was compared for Ce. No measured shift was compared for Ga.", "limits": "There is no silicon channel, gate metal or fixed charge, and the layer was put at the interface by hand. The potentials have no explicit long-range electrostatics. PET-MAD's energies favour large dipoles more than r²SCAN's do, so it probably exaggerates differences between layers. The slab's free faces can set its gap. The melt's height is fixed by an assumed volume for each oxide, which the added thickness mostly repeats.", "note": "This is one small glass. Its step scatters from glass to glass by 0.6 to 1.2 V, depending on the layer, so only the mean of many is a prediction. A state's shares are as the DFT code divides it among the atoms, and another division would give other shares.", "zero_of_the_shifts": "The blank only adds HfO₂ to HfO₂, which should shift nothing, yet its vacuum step lies 0.26 ± 0.05 V from that of the stack with no layer, for an unknown cause. So the zero of these shifts is unsure by about that much, and those from the blank were mostly more negative than the measured ones. This layer's mean shift is negative from the blank and positive from the stack with no layer, so the calculation doesn't show which way it moves a threshold.", "threshold_shift_of_all_cells_V": {"mean": -0.253, "standard_error": 0.059, "cells": 126, "mean_from_the_stack_with_no_layer": 0.024}, "r2SCAN": {"vacuum_step_hafnia_less_silica_eV": -2.175, "slab_gap_eV": 1.646, "highest_filled_state_shares": {"O": 0.94, "Si": 0.03, "Hf": 0.0, "Ga": 0.01, "Ce": 0.02}, "lowest_empty_state_shares": {"O": 0.05, "Si": 0.0, "Hf": 0.0, "Ga": 0.0, "Ce": 0.94}, "threshold_shift_V": 0.279, "largest_force_left_eV_per_angstrom": 0.062, "dopants": {"Ce": {"effective_coordination_number": 6.12, "oxygen_bond_angstrom": 2.293, "share_of_its_oxygens_on_Si": 0.48, "share_of_its_oxygens_on_Hf": 0.65}, "Ga": {"effective_coordination_number": 4.04, "oxygen_bond_angstrom": 1.85, "share_of_its_oxygens_on_Si": 0.44, "share_of_its_oxygens_on_Hf": 0.69}}, "Si_O_Si_bridges": 39, "oxygens_on_one_Si": 18, "O_O_bonds": 0}, "structure_from_the_learned_potentials": {"cell_angstrom": [10.5, 10.5, 29.0], "elements": "O O O O Si Si O Si Si Si Si O O Si O O O O Si O O O Si O O O Si Si O Si Si Si Si O O O O Si O O O Si O Si O O O O Si O O O O O O Si Si O Si O O O O O Si O O O O Si O O Hf O O O O O O O O O O O O O O Hf O Hf O Hf O O Hf O O O O O Hf Hf O Hf O O O O O Hf O Hf Hf Hf O Hf O Hf O Hf O O O O O O Hf Hf Hf O Hf O O O Hf Hf Hf O O O O Hf Hf O Ga O O O O O Ce Ga O Ga Ce O O Ce Ce O Ga O O O O O", "tags": "1110011010111111010010010010010001010111011110111000001101001110101001011121111211222112221122121211212122222221122212121212111222121121211211121111111111111111111111", "positions_angstrom": [[1.32, 4.847, 11.399], [9.998, 2.364, 17.772], [2.672, 7.476, 13.091], [1.158, 9.436, 7.399], [10.282, 9.322, 8.205], [7.877, 6.889, 11.576], [1.495, 0.406, 13.081], [3.871, 9.848, 6.713], [2.01, 4.065, 12.631], [7.702, 5.45, 6.665], [3.893, 0.186, 9.619], [4.288, 6.682, 11.166], [0.89, 6.933, 9.994], [4.107, 7.649, 16.354], [7.208, 8.015, 12.492], [8.236, 2.009, 12.869], [6.388, 6.367, 6.466], [2.445, 2.635, 12.018], [8.786, 3.986, 9.058], [4.925, 8.612, 6.543], [10.247, 4.576, 9.347], [4.45, 1.598, 9.035], [5.206, 7.167, 7.226], [9.908, 1.117, 14.666], [5.641, 7.363, 8.791], [8.546, 9.056, 5.625], [8.981, 6.047, 14.202], [4.771, 2.083, 7.522], [7.656, 3.997, 5.93], [1.068, 5.331, 9.882], [1.164, 9.407, 5.787], [3.706, 4.853, 8.121], [9.131, 0.048, 6.028], [4.849, 4.929, 9.286], [3.899, 6.18, 7.186], [8.1, 3.46, 10.464], [9.299, 10.493, 7.658], [7.345, 2.924, 11.841], [6.422, 10.382, 13.131], [8.797, 6.018, 12.612], [9.624, 7.906, 7.745], [10.377, 8.023, 10.66], [5.095, 6.748, 13.736], [0.825, 0.337, 14.565], [5.052, 10.146, 10.66], [0.422, 7.996, 5.379], [2.606, 0.426, 10.6], [6.775, 6.029, 10.784], [5.385, 6.286, 10.028], [3.931, 3.467, 7.29], [6.352, 2.299, 7.389], [4.395, 0.877, 6.478], [0.125, 0.099, 5.322], [2.744, 9.601, 5.528], [0.095, 8.398, 12.179], [2.589, 1.051, 12.097], [9.46, 7.758, 6.109], [4.057, 0.754, 12.804], [7.792, 2.586, 6.736], [8.871, 6.288, 5.889], [6.74, 4.094, 12.796], [6.132, 1.905, 11.382], [8.867, 7.466, 10.453], [8.246, 1.367, 5.746], [5.502, 0.545, 11.967], [8.867, 2.793, 7.947], [1.025, 3.835, 13.894], [2.251, 5.004, 8.82], [7.91, 5.144, 8.27], [3.849, 6.454, 12.739], [3.472, 9.816, 8.301], [0.003, 9.384, 9.778], [7.766, 0.876, 14.479], [8.002, 6.876, 15.235], [1.631, 9.524, 23.676], [3.352, 6.226, 16.003], [1.742, 1.081, 15.68], [8.403, 9.47, 15.058], [3.328, 0.451, 17.797], [6.873, 6.026, 23.678], [5.697, 7.385, 16.644], [6.205, 10.33, 15.906], [1.945, 7.774, 21.859], [9.688, 9.529, 23.626], [9.685, 6.033, 23.633], [5.818, 1.492, 18.176], [0.949, 8.491, 19.648], [5.726, 0.776, 23.247], [4.476, 4.283, 21.666], [8.318, 6.03, 22.156], [6.077, 4.744, 15.979], [4.556, 7.849, 19.607], [4.475, 0.776, 21.66], [7.201, 4.278, 21.863], [7.055, 5.937, 17.538], [7.2, 0.778, 21.862], [5.82, 6.364, 19.14], [4.431, 6.036, 23.624], [8.556, 5.99, 20.084], [6.304, 4.042, 18.564], [5.729, 4.278, 23.25], [4.456, 0.693, 19.447], [7.199, 7.778, 21.865], [4.669, 4.492, 19.569], [1.948, 0.776, 21.858], [9.728, 0.778, 21.672], [9.687, 2.528, 23.627], [6.874, 9.528, 23.678], [1.946, 4.28, 21.853], [3.063, 9.526, 22.142], [4.432, 9.529, 23.615], [9.644, 0.654, 19.305], [1.68, 9.408, 18.157], [0.483, 0.776, 23.253], [9.727, 4.28, 21.673], [5.725, 7.777, 23.251], [0.393, 5.998, 19.14], [0.484, 4.277, 23.254], [8.516, 7.446, 17.735], [0.481, 7.775, 23.257], [8.701, 9.483, 20.045], [1.63, 6.023, 23.677], [1.132, 0.688, 19.114], [1.63, 2.53, 23.67], [3.349, 4.913, 13.029], [10.192, 9.659, 17.626], [7.654, 2.63, 17.885], [3.066, 6.028, 22.145], [8.316, 9.528, 22.154], [4.433, 2.528, 23.614], [9.774, 4.332, 19.472], [6.874, 2.527, 23.674], [5.737, 9.442, 19.053], [3.333, 9.522, 20.028], [8.318, 2.527, 22.153], [9.63, 7.705, 19.515], [3.065, 2.529, 22.14], [3.71, 2.572, 19.876], [8.579, 2.516, 19.901], [9.728, 7.775, 21.672], [1.074, 3.473, 19.591], [1.91, 6.033, 17.859], [9.647, 8.297, 16.144], [4.475, 7.776, 21.662], [4.231, 4.582, 16.143], [5.893, 2.07, 14.601], [3.388, 7.9, 17.878], [8.142, 0.618, 17.963], [7.948, 2.462, 15.871], [3.957, 8.938, 15.427], [10.303, 3.232, 15.561], [6.864, 3.728, 14.589], [8.603, 4.553, 17.728], [6.595, 10.262, 17.67], [1.913, 2.494, 18.04], [3.605, 2.914, 15.912], [1.01, 7.616, 17.018], [4.238, 0.961, 15.448], [6.364, 8.325, 14.375], [0.679, 9.237, 14.862], [1.04, 7.883, 13.593], [3.318, 6.117, 19.97], [10.385, 6.782, 14.635], [1.115, 4.471, 16.887], [8.744, 4.531, 14.706], [3.527, 4.549, 17.95]]}, "structure_after_r2SCAN": {"cell_angstrom": [10.5, 10.5, 29.0], "elements": "O O O O Si Si O Si Si Si Si O O Si O O O O Si O O O Si O O O Si Si O Si Si Si Si O O O O Si O O O Si O Si O O O O Si O O O O O O Si Si O Si O O O O O Si O O O O Si O O Hf O O O O O O O O O O O O O O Hf O Hf O Hf O O Hf O O O O O Hf Hf O Hf O O O O O Hf O Hf Hf Hf O Hf O Hf O Hf O O O O O O Hf Hf Hf O Hf O O O Hf Hf Hf O O O O Hf Hf O Ga O O O O O Ce Ga O Ga Ce O O Ce Ce O Ga O O O O O", "tags": "1110011010111111010010010010010001010111011110111000001101001110101001011121111211222112221122121211212122222221122212121212111222121121211211121111111111111111111111", "positions_angstrom": [[1.368, 4.907, 11.391], [10.278, 2.389, 17.583], [2.825, 7.527, 13.028], [1.158, 9.436, 7.399], [10.282, 9.322, 8.205], [7.92, 6.891, 11.436], [1.593, 0.524, 13.018], [3.871, 9.848, 6.713], [2.143, 4.081, 12.53], [7.702, 5.45, 6.665], [3.928, 0.172, 9.592], [4.356, 6.689, 11.116], [0.948, 6.96, 9.952], [4.343, 7.642, 16.141], [7.241, 8.074, 12.272], [8.341, 1.982, 12.778], [6.388, 6.367, 6.466], [2.609, 2.694, 11.846], [8.786, 3.986, 9.058], [4.925, 8.612, 6.543], [10.243, 4.595, 9.37], [4.45, 1.598, 9.035], [5.206, 7.167, 7.226], [10.062, 1.125, 14.628], [5.641, 7.363, 8.791], [8.546, 9.056, 5.625], [9.133, 6.04, 14.061], [4.771, 2.083, 7.522], [7.656, 3.997, 5.93], [1.075, 5.353, 9.861], [1.164, 9.407, 5.787], [3.706, 4.853, 8.121], [9.131, 0.048, 6.028], [4.864, 4.904, 9.27], [3.899, 6.18, 7.186], [8.14, 3.443, 10.439], [9.299, 10.493, 7.658], [7.407, 2.89, 11.783], [6.479, 10.382, 13.086], [8.836, 6.061, 12.501], [9.624, 7.906, 7.745], [10.415, 8.03, 10.6], [5.238, 6.738, 13.659], [0.979, 0.36, 14.507], [5.102, 10.117, 10.612], [0.422, 7.996, 5.379], [2.644, 0.4, 10.57], [6.828, 5.973, 10.71], [5.428, 6.256, 9.981], [3.931, 3.467, 7.29], [6.352, 2.299, 7.389], [4.395, 0.877, 6.478], [0.125, 0.099, 5.322], [2.744, 9.601, 5.528], [0.114, 8.385, 12.13], [2.684, 1.112, 12.009], [9.46, 7.758, 6.109], [4.146, 0.794, 12.723], [7.792, 2.586, 6.736], [8.871, 6.288, 5.889], [6.813, 4.069, 12.72], [6.214, 1.87, 11.31], [8.929, 7.445, 10.333], [8.246, 1.367, 5.746], [5.581, 0.521, 11.891], [8.867, 2.793, 7.947], [1.202, 3.756, 13.799], [2.251, 5.004, 8.82], [7.91, 5.144, 8.27], [3.97, 6.469, 12.683], [3.472, 9.816, 8.301], [0.021, 9.416, 9.773], [7.949, 0.853, 14.385], [8.188, 6.841, 15.141], [1.983, 9.548, 23.435], [3.564, 6.236, 15.802], [1.918, 1.02, 15.649], [8.606, 9.419, 14.868], [3.684, 0.471, 17.554], [7.225, 6.049, 23.437], [5.922, 7.404, 16.469], [6.456, 10.342, 15.778], [2.297, 7.797, 21.618], [10.04, 9.552, 23.385], [10.037, 6.057, 23.392], [6.171, 1.497, 18.066], [1.298, 8.494, 19.392], [6.078, 0.8, 23.006], [4.827, 4.307, 21.425], [8.669, 6.053, 21.915], [6.263, 4.777, 15.797], [4.848, 7.864, 19.366], [4.827, 0.8, 21.42], [7.553, 4.302, 21.622], [7.322, 5.944, 17.321], [7.552, 0.801, 21.621], [6.096, 6.368, 18.92], [4.783, 6.06, 23.383], [8.865, 6.005, 19.842], [6.601, 4.067, 18.349], [6.081, 4.301, 23.009], [4.761, 0.703, 19.243], [7.551, 7.802, 21.624], [4.956, 4.514, 19.332], [2.3, 0.8, 21.618], [10.08, 0.801, 21.431], [10.039, 2.551, 23.386], [7.226, 9.552, 23.437], [2.298, 4.304, 21.612], [3.415, 9.549, 21.901], [4.784, 9.552, 23.374], [9.972, 0.672, 19.073], [1.97, 9.429, 17.894], [0.835, 0.799, 23.012], [10.079, 4.304, 21.432], [6.077, 7.801, 23.01], [0.698, 6.022, 18.975], [0.835, 4.3, 23.013], [8.749, 7.477, 17.566], [0.833, 7.798, 23.016], [9.031, 9.512, 19.822], [1.982, 6.046, 23.436], [1.453, 0.701, 18.84], [1.982, 2.553, 23.429], [3.458, 4.934, 12.987], [10.454, 9.629, 17.451], [7.93, 2.64, 17.741], [3.418, 6.051, 21.904], [8.667, 9.551, 21.914], [4.785, 2.552, 23.374], [10.095, 4.357, 19.242], [7.226, 2.551, 23.433], [6.048, 9.442, 18.872], [3.647, 9.542, 19.797], [8.67, 2.551, 21.912], [9.956, 7.735, 19.29], [3.416, 2.553, 21.899], [4.013, 2.585, 19.638], [8.886, 2.537, 19.693], [10.08, 7.798, 21.431], [1.406, 3.497, 19.34], [2.185, 6.053, 17.673], [9.858, 8.27, 15.979], [4.827, 7.8, 21.422], [4.424, 4.578, 15.888], [6.062, 2.066, 14.495], [3.639, 7.918, 17.654], [8.471, 0.63, 17.728], [8.125, 2.486, 15.72], [4.201, 8.95, 15.234], [10.461, 3.274, 15.466], [7.062, 3.715, 14.482], [8.902, 4.56, 17.476], [6.926, 10.262, 17.516], [2.266, 2.512, 17.786], [3.783, 2.895, 15.748], [1.239, 7.59, 16.807], [4.468, 0.913, 15.255], [6.564, 8.315, 14.223], [0.874, 9.249, 14.735], [1.174, 7.895, 13.452], [3.617, 6.137, 19.74], [10.556, 6.742, 14.474], [1.37, 4.492, 16.719], [8.921, 4.514, 14.519], [3.809, 4.57, 17.724]]}, "run_times": ["melt and quench of 2 cells with the learned potential PET-MAD, 64 runs (166 atoms): 2,570 to 5,156 s each on 4 vCPUs (AMD EPYC, Intel Xeon).", "r²SCAN relaxation, 128 runs (166 atoms): 388 to 4,850 s each on 16 vCPUs (AMD EPYC, Intel Xeon).", "HSE06 single point, 4 runs (166 atoms): 879 to 1,239 s each on 16 vCPUs (AMD EPYC, Intel Xeon)."]}